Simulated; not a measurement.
{"title": "Selective deposition: MoCl₅ [molybdenum pentachloride] on a layer of the inhibitor SiMe₂(NMe₂)₂ [bis(dimethylamino)dimethylsilane] on bare Mo(110)", "layer": {"each_molecule_binds_by": "SiMe₂(NMe₂)₂ → SiC₆H₁₇N₂* + ½ H₂", "molecules_in_the_full_cell": 3, "molecules_per_nm2": 2.0, "note": "The layer is taken as given here, whether or not it would form and last at a process's temperature."}, "notation": "A star marks what is bound to the surface, and an inhibitor's group is written as its formula in square brackets.", "series": [{"series": "Selective deposition: MoCl₅ [molybdenum pentachloride] on a layer of SiMe₂(NMe₂)₂ [bis(dimethylamino)dimethylsilane] on each surface", "what_changes": "the surface"}, {"series": "Selective deposition: each precursor on a layer of SiMe₂(NMe₂)₂ [bis(dimethylamino)dimethylsilane] on bare Mo(110)", "what_changes": "the precursor"}, {"series": "Selective deposition: MoCl₅ [molybdenum pentachloride] on a layer of each inhibitor on bare Mo(110)", "what_changes": "the inhibitor"}], "method": {"slab": "The slab was cut from the bulk crystal, with 4 atomic layers. The lowest 2 are held at the bulk's places. Its pattern was then repeated in a wider cell. Learned potentials proposed the layer's packing. For this record DFT relaxed all but the 44 held atoms of the slab's 166 (Mo₈₈Si₃C₁₈H₅₁N₆), in a periodic cell of 12.96 by 13.34 Å at 117° (1.54 nm²) that is 27.5 Å high. Those atoms and that height are the full layer's.", "dft": "Plane-wave PAW DFT, with a cutoff of 510 eV (around which the plane waves fade out), a 2×2 mesh of k-points shifted from Γ by 0.5 and 0.5 of a step, Gaussian smearing of 0.2 eV and a dipole correction. Each gas is one molecule in a box, at the same cutoff. Structures were converged on r²SCAN+rVV10's own forces, to 0.05 eV/Å, or at worst 0.1, unless a doubt says otherwise, by our optimiser, in which a learned potential only chooses the next point. Each energy is then a single point with a search for lower electronic states, magnetic ones included. The values in optB88-vdW and rev-vdW-DF2 are such single points on r²SCAN+rVV10's structures, and not those methods' own minima or saddles.", "search": "The structures were proposed by the potential PET-MAD (PET-MAD-S 1.6, learned from r²SCAN without spin), with D3(BJ) added. For binding, the whole precursor was dropped on the layer from up to 32 starts, and the lowest were briefly annealed with the layer. A reaction's own start counts as bound too, unless the potential's way in to it has a hump that would hinder it. A lower start behind such a hump is noted, or listed as a reaction if it binds by over 1.8 eV. Each search's energies count from the lowest, in DFT, of a few forms of the layer alone, among them any lower one that it had itself made. These reactions were searched, unless a note says otherwise: the sort that is fastest on the clean face and up to two others, at the roomiest places that the layer leaves, and the likeliest of a few sorts of attack on the inhibitor. For each, the precursor was lowered into the layer from up to 32 starts, held with its bonds half made, and annealed. The lowest structures were climbed to saddles, or scanned along those bonds. Where the top was low, the precursor was also drawn back out by stages, to look for a higher point on its way in. DFT then converged the best path's top and its products, but didn't follow the path between them. A saddle has a negative curvature in DFT along the reacting bonds, and may have soft unstable motions besides. Where none was reached, the top is a structure that springs held, without the springs' energy, which can lie above or below the true saddle. Where the way in has a top too, the values are for the one whose free energy at 500 K is estimated to be higher, and each rate takes whichever is higher by its own method and temperature. A second learned potential also annealed some of the best structures, and its structure is used where DFT found that clearly lower. A lower pose or path, or another reaction altogether, may exist.", "warnings": "The optimiser's points go through the program's interface for dynamics, which can warn of a trajectory's energy whenever the search jumps to an unrelated structure. A real change of electronic state at a given structure shows against its single point, and is then listed as a doubt.", "states": "All of these are r²SCAN+rVV10's, unless a key names another method. An atom's number is its place in the cell, and a bonded neighbour is any atom within about 1.3 times the sum of the covalent radii, which at a saddle can be a mere contact. Energies count from the surface before the step, with any arriving gas far away. Atoms' moments are Hirshfeld's. The dipole is the whole cell's, and is positive where its positive end is on top. The room above a site is the mean distance to the inhibitors' nearest heavy atom from points 1.5, 3 and 4.5 Å above it, each counted up to 6 Å. Positions are those of the precursor and the atoms that hold it, with the vacuum along +z.", "rates": "Rates are by transition-state theory, from each named method's energies on r²SCAN+rVV10's structures, with a value for each temperature. The spread is the range of the methods' logarithms. rev-vdW-DF2 and optB88-vdW are close kin, so their agreement shows little. Gases are ideal, with their translation, rigid rotation, symmetry number and spin. Vibrations from the clean face are r²SCAN+rVV10's harmonic ones for the same sort of state without the inhibitor, so they leave out any entropy that crowding takes. Estimated vibrations come from a rule of ours, which turns a gas's rigid motions into soft vibrations and is fitted to calculated ones, so their prefactors are only typical ones. On 919 calculated states, most of them outside that fit, it misses the free energy's thermal part by 12% on average (about 13-fold in a rate at 280 °C), and by far more with bulky ligands, so it's shifted to match a like calculated state where there is one. Every site is taken to cover 0.2 nm², to match the calculated one, to ignore its neighbours and to trap each molecule that strikes it while it's empty. Desorption follows from that by detailed balance. “At once” marks a constant over kT/h, about 10¹³ s⁻¹, where this theory fails and no spread is given. A reaction's rate is how fast an unreacted site is converted for good, if that were its only reaction. A product can fall back until its by-product leaves, or until a further step uses it up, which is assumed to take a second. Only the time that a site spends unreacted is counted, so a rate can exceed that step's. A reaction with no barrier, whose product lies below the bound molecule, is taken straight from the gas, with no wait as that molecule, so its rate is an upper limit. The rate includes the wait for a molecule, so it can't exceed the collisions, and methods that all reach that limit may still differ on the barrier. Tunnelling, other conformers and a weakly bound molecule's free gliding are left out, so the spread isn't the whole error. These are single steps on an ideal face, and not rates of growth."}, "known_errors": ["This method's transition states missed our check against measurements: r²SCAN+rVV10 put 18 of 19, mostly of small molecules on silicon and metals, lower against the gas than experiments do, and was off by 0.38 eV on average (76% of their mean size, or 3.7 decades in a rate at 250 °C), and rev-vdW-DF2 by 0.30 eV (59%). A second check judged r²SCAN+rVV10's mean errors by pass marks that we fixed beforehand. Its measurements are mostly of small molecules, and its desorptions mostly of weakly bound ones, near 200 K. The 55 free-energy barriers to desorption from metals were 22% off, mostly too high, which passes, but is no better than guessing one value for all (rev-vdW-DF2 was 30% off, mostly too low, and misses). Without Au and Ag r²SCAN+rVV10's error is 32%, which would miss. The 31 on bare oxides and graphite were 18% off, which passes (rev-vdW-DF2 was 29% off, and misses). The 20 prefactors of desorption were 1.5 decades off, mostly too high, which only just passes, but is no better than guessing one value for all. The 16 free-energy barriers to a first reaction on metals were 26% off, mostly too low, which misses (rev-vdW-DF2 was 26% off, mostly too low, and misses). The 14 free-energy barriers to a layer's decomposition on metals were 51% off, mostly too high, which misses, and is no better than guessing one value for all (rev-vdW-DF2 was 50% off, and misses). The worst was four times too high, in a perfect layer that left its fragments no free site, and 3 more layers gave no value. The 10 chances that a precursor reacts at a collision were 4.2 decades off, too high in 8, which misses, and is no better than guessing one value for all (rev-vdW-DF2 was 4.0 decades off, too high in 8, and misses). About half of those references are our estimates from the dose that saturates a face, whereas the calculation is for its best site. The 12 chances that H₂ or CH₄ reacts at a collision with a metal were 1.6 decades off, too high in 12, which passes (rev-vdW-DF2 was 1.0 decades off, too high in 10, and passes). The 43 full layers' densities were 27% off, which misses. On metals the outcome was right for 42 of 43 molecules that react on heating, and 18 of 27 that leave whole, which misses. Another 5 of its slowest cases hadn't ended. No rate was checked for a precursor of Mo, Ru or Hf, on a native oxide, or for any precursor on a layer.", "The layer is one packing in a small periodic cell, on an ideal slab, and a missing molecule repeats in every cell. A real layer has a range of gaps, and boundaries and dirt, and can spread aside to make room. A co-reactant can also change it, as by hydrolysing a silane's remaining ligands. So these numbers don't say whether a real film grows. No barrier in a layer has been checked against a measurement.", "Forty cases on layers were searched again, from another seed and with twice the effort. In r²SCAN+rVV10, 76 bound states moved by 0.06 eV on average (5% of the binding), and three were lower by 0.2 to 0.9 eV. 126 reactions' tops moved by 0.15 eV (13% of their mean distance from the gas's level): 12 were lower by 0.2 to 1.3 eV, and 14 higher by 0.2 to 1.0. So the fastest rate at 250 °C moved over a hundredfold on 17 of 75 faces. Both searches share their potentials and their rules for sites, and can miss the same path.", "Outside the rates, energies are electronic ones, extrapolated to no smearing, with no zero-point, thermal or entropy terms and no spin–orbit coupling. They hold for this slab and coverage, and the slab's size wasn't varied for this case.", "These are calculated steps on ideal slabs, and no forecast of whether or where a film grows, even where the methods agree. A rule that we built on such steps called 22 of 50 published cases of selective deposition rightly (44%), where always saying “no selectivity” gets 25."], "on_the_full_layer": {"the_layer_alone": {"room_above_the_roomiest_site_Å": 2.1, "work_function_eV": 2.4, "dipole_e_Å": 2.09}, "binding": {"doubts": ["Some of these results are doubtful; see the notes after them."], "value": {"quantity": "adsorption energy of the whole precursor, which is negative where it binds", "eV": {"r²SCAN+rVV10": -2.78, "optB88-vdW": -2.51, "rev-vdW-DF2": -2.24}, "agreement": "The slab's 3 methods with dispersion agree on the sign, and span 0.54 eV, or 19% of r²SCAN+rVV10's value."}, "held_by": "the charge that it has traded with the surface, with no bond or hydrogen bond, going by distances", "shortest_distances_Å": {"its Mo to an inhibitor's H": 2.69}, "height_of_its_Mo_above_the_undisturbed_layer's_highest_heavy_atom_Å": 1.2, "bader_charge_of_the_bound_molecule_e": -1.0, "notes_on_the_results": {"doubts": ["The bound precursor is partly or wholly an ion, with no bond to the face or the layer. Such ions repel, so this binding holds only for about one to a cell, and doesn't show that they would fill the sites. No hybrid checked that transfer of charge, which semilocal functionals tend to overstate."]}}, "reactions": [{"sort": "scission of its Mo–Cl bond", "equation": "MoCl₅ → MoCl₄* + Cl*, where the product has changes beyond this equation (1 more Cl parted from the Mo)"}, {"sort": "the reaction of a pose as DFT relaxed it", "equation": "MoCl₅ → its products* (Mo–Cl parted)", "outcome": "A pose that the learned potential had reached from the gas, with springs keeping the precursor whole, reacted as DFT relaxed it. No barrier before that pose was searched for.", "doubts": ["Some of these results are doubtful; see the notes after them."], "values": [{"quantity": "reaction energy with all the products on the surface, from the layer and the gas apart", "eV": {"r²SCAN+rVV10": -5.72, "optB88-vdW": -5.3, "rev-vdW-DF2": -5.23}, "agreement": "The slab's 3 methods with dispersion agree on the sign, and span 0.49 eV, or 9% of r²SCAN+rVV10's value."}], "states": [{"state": "the products on the surface", "energy_eV": -5.72, "height_of_its_Mo_above_the_undisturbed_layer's_highest_heavy_atom_Å": -3.1, "bonded_neighbours_Å": {"Mo167": "Cl170 2.44, Cl171 2.47, Cl172 2.50, Cl168 2.65, Mo88 2.58, Mo86 2.61, Mo68 2.86, Mo85 2.90"}, "bader_charges_e": {"Mo167": 0.82}, "work_function_eV": 3.46, "dipole_e_Å": 1.17}], "notes_on_the_results": {"doubts": ["The search moved inhibitors by up to 2.5 Å across the face, and the energies include that. No barrier to those moves was calculated, so the layer may block more than this shows."]}}], "not_searched": ["No further reaction was searched, since in the learned potential the precursor reacts freely with the face itself."], "rates": {"celsius": [250, 400, 550], "gas_pressure_Pa": 10, "log10_collisions_with_a_site_per_second": [4.1, 4.1, 4.0], "the_whole_molecule": {"vibrations": "estimated", "entropy_of_adsorption_J_per_mol_K_at_400_C_and_1_bar": -172, "desorption": {"log10_prefactor_per_second_at_400_C": 16.8, "arrhenius_activation_energy_eV_at_400_C": {"r²SCAN+rVV10": 2.64, "rev-vdW-DF2": 2.09, "optB88-vdW": 2.36}, "log10_rate_constant_per_second": {"r²SCAN+rVV10": [-8.6, -2.9, 0.7], "rev-vdW-DF2": [-3.3, 1.2, 4.0], "optB88-vdW": [-6.0, -0.8, 2.4], "spread": [5.3, 4.1, 3.3]}}, "log10_share_of_sites_taken_if_it_did_not_react": {"r²SCAN+rVV10": [0.0, 0.0, 0.0], "rev-vdW-DF2": [0.0, 0.0, -0.3], "optB88-vdW": [0.0, 0.0, 0.0], "spread": [0.0, 0.0, 0.3]}}, "reactions": [{"equation": "MoCl₅ → MoCl₄* + Cl*, where the product has changes beyond this equation (1 more Cl parted from the Mo)"}, {"equation": "MoCl₅ → its products* (Mo–Cl parted)", "note": "No barrier was found on the path to its product, so its rate is an upper limit.", "vibrations": "estimated", "log10_rate_per_site_per_second_if_it_were_the_only_reaction": {"r²SCAN+rVV10": [4.1, 4.1, 4.0], "rev-vdW-DF2": [4.1, 4.1, 4.0], "optB88-vdW": [4.1, 4.1, 4.0], "spread": [0.0, 0.0, 0.0]}}]}}, "on_the_layer_with_one_molecule_missing": {"the_layer_alone": {"room_above_the_roomiest_site_Å": 4.3, "work_function_eV": 2.73, "dipole_e_Å": 1.81}, "binding": {"doubts": ["Some of these results are doubtful; see the notes after them."], "value": {"quantity": "adsorption energy of the whole precursor, which is negative where it binds", "eV": {"r²SCAN+rVV10": -6.86, "optB88-vdW": -6.38, "rev-vdW-DF2": -6.37}, "agreement": "The slab's 3 methods with dispersion agree on the sign, and span 0.49 eV, or 7% of r²SCAN+rVV10's value."}, "held_by": "bonding of its Mo to the face's Mo and bonding of its Cl to the face's Mo", "shortest_distances_Å": {"its Mo to the face's Mo": 2.57}, "height_of_its_Mo_above_the_undisturbed_layer's_highest_heavy_atom_Å": -2.6, "bader_charge_of_the_bound_molecule_e": -2.18, "notes": ["optB88-vdW's values are less sure, since the program warned of the bound precursor (density in vacuum).", "In optB88-vdW the atoms' moments differ much from r²SCAN+rVV10's in the bound precursor.", "rev-vdW-DF2's values are less sure, since the program warned of the bound precursor (density in vacuum).", "In rev-vdW-DF2 the atoms' moments differ much from r²SCAN+rVV10's in the bound precursor."], "notes_on_the_results": {"doubts": ["The search moved inhibitors by up to 2.3 Å across the face, and the energies include that. No barrier to those moves was calculated, so the layer may block more than this shows."]}}, "reactions": [{"sort": "scission of its Mo–Cl bond", "equation": "MoCl₅ → MoCl₄* + Cl*", "outcome": "No barrier to the change of bonds was calculated, since in the learned potential this path's top lay over 0.4 eV under the gas, and the precursor didn't stay whole at its start.", "doubts": ["Some of these results are doubtful; see the notes after them."], "values": [{"quantity": "reaction energy with all the products on the surface, from the layer and the gas apart", "eV": {"r²SCAN+rVV10": -7.25, "optB88-vdW": -6.66, "rev-vdW-DF2": -6.67}, "agreement": "The slab's 3 methods with dispersion agree on the sign, and span 0.59 eV, or 8% of r²SCAN+rVV10's value."}], "states": [{"state": "the products on the surface", "energy_eV": -7.25, "lengths_Å": {"Mo141–Cl143": 2.67, "Cl143–Mo67": 2.68}, "height_of_its_Mo_above_the_undisturbed_layer's_highest_heavy_atom_Å": -2.8, "bonded_neighbours_Å": {"Mo67": "10 Mo at 2.63 to 3.14, Cl143 2.68", "Mo141": "Cl145 2.41, Cl144 2.43, Cl142 2.59, Cl143 2.67, Mo80 2.51, Mo70 2.54, Mo74 2.67", "Cl143": "Mo75 2.61, Mo70 2.65, Mo141 2.67, Mo67 2.68"}, "bader_charges_e": {"Mo67": 0.06, "Mo141": 0.85, "Cl143": -0.67}, "work_function_eV": 3.39, "dipole_e_Å": 1.24}], "positions_Å": {"the products on the surface": "Mo67 6.14 6.51 12.59; Mo69 3.89 8.69 12.54; Mo70 3.37 5.95 12.74; Mo73 1.14 8.03 12.62; Mo74 0.81 5.34 12.70; Mo75 5.69 3.82 12.55; Mo80 3.09 3.14 12.59; Mo81 2.64 0.52 12.66; Mo85 0.29 2.65 12.56; Mo141 2.47 4.49 14.62; Cl142 2.91 1.95 14.92; Cl143 5.04 5.21 14.66; Cl144 0.11 3.92 14.71; Cl145 2.46 5.12 16.94; Cl146 2.86 7.76 14.57"}, "notes_on_the_results": {"doubts": ["Bonds that the equation doesn't show have changed in the products on the surface (Mo141–Cl146 parted), and its energy includes that."]}}, {"sort": "the reaction of a pose as DFT relaxed it", "equation": "MoCl₅ → its products* (Mo–Cl parted)", "outcome": "A pose that the learned potential had reached from the gas, with springs keeping the precursor whole, reacted as DFT relaxed it. No barrier before that pose was searched for.", "values": [{"quantity": "reaction energy with all the products on the surface, from the layer and the gas apart", "eV": {"r²SCAN+rVV10": -7.25, "optB88-vdW": -6.66, "rev-vdW-DF2": -6.67}, "agreement": "The slab's 3 methods with dispersion agree on the sign, and span 0.59 eV, or 8% of r²SCAN+rVV10's value."}], "states": [{"state": "the products on the surface", "energy_eV": -7.25, "height_of_its_Mo_above_the_undisturbed_layer's_highest_heavy_atom_Å": -2.7, "bonded_neighbours_Å": {"Mo141": "Cl146 2.41, Cl142 2.43, Cl144 2.59, Cl145 2.65, Mo70 2.52, Mo80 2.55, Mo75 2.69"}, "bader_charges_e": {"Mo141": 0.86}, "work_function_eV": 3.4, "dipole_e_Å": 1.23}]}], "not_searched": ["No further reaction was searched, since in the learned potential the precursor reacts freely with the face itself."], "note_on_the_rates": "The bound precursor hardly leaves at these temperatures, so its metal is taken up however slowly it then reacts.", "rates": {"celsius": [250, 400, 550], "gas_pressure_Pa": 10, "log10_collisions_with_a_site_per_second": [4.1, 4.1, 4.0], "the_whole_molecule": {"vibrations": "estimated", "entropy_of_adsorption_J_per_mol_K_at_400_C_and_1_bar": -195, "desorption": {"log10_prefactor_per_second_at_400_C": 18.1, "arrhenius_activation_energy_eV_at_400_C": {"r²SCAN+rVV10": 6.72, "rev-vdW-DF2": 6.23, "optB88-vdW": 6.24}, "log10_rate_constant_per_second": {"r²SCAN+rVV10": [-46.7, -32.2, -23.1], "rev-vdW-DF2": [-42.0, -28.6, -20.1], "optB88-vdW": [-42.1, -28.6, -20.1], "spread": [4.7, 3.6, 3.0]}}, "log10_share_of_sites_taken_if_it_did_not_react": {"r²SCAN+rVV10": [0.0, 0.0, 0.0], "rev-vdW-DF2": [0.0, 0.0, 0.0], "optB88-vdW": [0.0, 0.0, 0.0], "spread": [0.0, 0.0, 0.0]}}, "reactions": [{"equation": "MoCl₅ → MoCl₄* + Cl*", "note": "No barrier was found on the path to its product, so its rate is an upper limit.", "vibrations": "from the clean face and estimated", "log10_chance_that_a_colliding_molecule_reacts_before_it_leaves": {"r²SCAN+rVV10": [0.0, 0.0, 0.0], "rev-vdW-DF2": [0.0, 0.0, 0.0], "optB88-vdW": [0.0, 0.0, 0.0], "spread": [0.0, 0.0, 0.0]}, "log10_rate_per_site_per_second_if_it_were_the_only_reaction": {"r²SCAN+rVV10": [4.1, 4.1, 4.0], "rev-vdW-DF2": [4.1, 4.1, 4.0], "optB88-vdW": [4.1, 4.1, 4.0], "spread": [0.0, 0.0, 0.0]}}, {"equation": "MoCl₅ → its products* (Mo–Cl parted)", "note": "No barrier was found on the path to its product, so its rate is an upper limit.", "vibrations": "estimated", "log10_rate_per_site_per_second_if_it_were_the_only_reaction": {"r²SCAN+rVV10": [4.1, 4.1, 4.0], "rev-vdW-DF2": [4.1, 4.1, 4.0], "optB88-vdW": [4.1, 4.1, 4.0], "spread": [0.0, 0.0, 0.0]}}]}}, "run_times": ["annealing of the layer with the learned potential PET-MAD and D3(BJ), 2 runs (140 to 166 atoms): 436 to 568 s each on 16 vCPUs (AMD EPYC).", "search for the precursor's poses on the layer with the learned potential PET-MAD and D3(BJ), 2 runs (146 to 172 atoms): 997 to 1,256 s each on 16 vCPUs (AMD EPYC).", "search for the precursor's reaction in the layer with the learned potential PET-MAD and D3(BJ), 2 runs (146 to 172 atoms): 2,851 to 4,814 s each on 16 vCPUs (AMD EPYC).", "r²SCAN+rVV10 relaxation of a molecule in the DFT code, with the learned potential PET-MAD choosing the steps (6 atoms): 102 s on 8 vCPUs (AMD EPYC).", "r²SCAN+rVV10 single point of a molecule in the DFT code, with a search for lower electronic states (6 atoms): 49 s on 8 vCPUs (AMD EPYC).", "r²SCAN+rVV10 relaxation, with the learned potential PET-MAD choosing the steps, 9 runs (146 to 172 atoms): 371 to 1,686 s each on 32 vCPUs (AMD EPYC, Intel Xeon).", "anneals by molecular dynamics, and relaxations with a learned potential, and not DFT, 3 runs (146 to 172 atoms): 137 to 201 s each on one shared H100.", "r²SCAN+rVV10 single point, with a search for lower electronic states, 7 runs (146 to 172 atoms): 432 to 617 s each on 32 vCPUs (AMD EPYC, Intel Xeon).", "r²SCAN+rVV10 relaxation, with the learned potential PET-MAD choosing the steps, 3 runs (140 to 166 atoms): 88 to 428 s each on 16 vCPUs (AMD EPYC).", "r²SCAN+rVV10 single point, with a search for lower electronic states, 2 runs (140 to 166 atoms): 1,303 to 1,557 s each on 16 vCPUs (AMD EPYC).", "r²SCAN+rVV10 search for a saddle in the DFT code, with the learned potential PET-MAD choosing the steps, 2 runs (172 atoms): 3,827 to 6,045 s each on 32 vCPUs (AMD EPYC, Intel Xeon).", "rev-vdW-DF2 single point, with a search for lower electronic states, 6 runs (140 to 172 atoms): 412 to 843 s each on 16 vCPUs (AMD EPYC, Intel Xeon).", "optB88-vdW single point, with a search for lower electronic states, 6 runs (140 to 172 atoms): 587 to 801 s each on 16 vCPUs (AMD EPYC, Intel Xeon).", "rev-vdW-DF2 single point of a molecule in the DFT code, with a search for lower electronic states (6 atoms): 35 s on 8 vCPUs (AMD EPYC).", "optB88-vdW single point of a molecule in the DFT code, with a search for lower electronic states (6 atoms): 52 s on 8 vCPUs (AMD EPYC).", "rev-vdW-DF2 single point, with a search for lower electronic states, 3 runs (146 to 172 atoms): 176 to 254 s each on 32 vCPUs (AMD EPYC).", "optB88-vdW single point, with a search for lower electronic states, 3 runs (146 to 172 atoms): 246 to 966 s each on 32 vCPUs (AMD EPYC, Intel Xeon)."]}